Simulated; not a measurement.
{"formula": "Lu5GaS9", "space_group": "P-1", "property": "relaxed structure and formation energy", "method": {"name": "r²SCAN", "program": "dft", "known_error": "On compounds other than oxides and halides in our tests, it missed measured formation enthalpies by 0.06 eV per atom and volumes by 1.6% on average. Its competing phases and elements may have used any of our builds. Put on one zero, their energies agreed within 0.13 meV per atom in nine of ten, but about one magnetic run in fifty ended in another state."}, "notes": ["A learned potential took the relaxation's first steps, and DFT finished it. No distortion of lower symmetry was looked for, except any that an order of spins or orbitals brings, so the crystal may be unstable against one.", "The hull is built from a list of measured and predicted phases of these elements, in the same method. Most of those were relaxed by a learned potential and then loosely by DFT, which in a few left the potential's cell as it was.", "A label such as Lu1 counts that element's sites, in the structure's order.", "The formation energy is relative to hcp Lu (ferromagnetic in r²SCAN, unlike the real metal; the moments lower that metal by about 25 meV per Lu atom), α-Ga and orthorhombic S₈.", "Our list of phases has no other structure of this formula, so none was compared.", "The gap in r²SCAN is typically 20 to 30% too narrow, by our tests."], "structure": {"cell": {"a": 7.745, "b": 10.045, "c": 10.147, "alpha": 106.29, "beta": 100.27, "gamma": 101.86}, "sites": [["Lu", "2i", 0.0358, 0.1891, 0.4565], ["Lu", "2i", 0.1375, 0.8537, 0.2227], ["Lu", "2i", 0.2486, 0.4896, 0.0101], ["Lu", "2i", 0.3097, 0.8218, 0.8782], ["Lu", "2i", 0.361, 0.1575, 0.7668], ["Ga", "2i", 0.3772, 0.5978, 0.4747], ["S", "2i", 0.0484, 0.6678, 0.9572], ["S", "2i", 0.0869, 0.9819, 0.8147], ["S", "2i", 0.1396, 0.3217, 0.7359], ["S", "2i", 0.1884, 0.6634, 0.6097], ["S", "2i", 0.2324, 0.0038, 0.4942], ["S", "2i", 0.3258, 0.3508, 0.3996], ["S", "2i", 0.3493, 0.6766, 0.2794], ["S", "2i", 0.418, 0.9923, 0.1545], ["S", "2i", 0.4801, 0.3338, 0.0393]], "relaxed_in": "r²SCAN", "before_relaxation": {"source": "a measured one from the Crystallography Open Database", "space_group": "P-1", "cell": {"a": 7.735, "b": 10.033, "c": 10.12, "alpha": 106.3, "beta": 100.18, "gamma": 101.95}, "sites": [["Lu", "2i", 0.038, 0.1907, 0.4561], ["Lu", "2i", 0.1367, 0.8534, 0.2224], ["Lu", "2i", 0.2491, 0.4902, 0.0115], ["Lu", "2i", 0.3101, 0.8211, 0.8772], ["Lu", "2i", 0.361, 0.1574, 0.7666], ["Ga", "2i", 0.3762, 0.5974, 0.4754], ["S", "2i", 0.0476, 0.6674, 0.9557], ["S", "2i", 0.0869, 0.9822, 0.8163], ["S", "2i", 0.1413, 0.3232, 0.7356], ["S", "2i", 0.1846, 0.6591, 0.6089], ["S", "2i", 0.233, 0.0031, 0.4947], ["S", "2i", 0.3272, 0.3502, 0.3961], ["S", "2i", 0.3495, 0.6775, 0.2807], ["S", "2i", 0.4179, 0.993, 0.1554], ["S", "2i", 0.4791, 0.3331, 0.0397]]}}, "values": {"formation_energy_eV_per_atom": -2.074, "energy_above_hull_meV_per_atom": 0, "cohesive_energy_eV_per_atom": 5.48, "band_gap_eV": 2.16, "gap_is_direct": false, "least_direct_gap_eV": 2.2, "density_g_per_cm3": 5.71, "volume_Å3_per_atom": 23.92, "magnetic_order": "none", "dimensions_of_bonding": 3, "is_polar": false, "nearest_neighbours_Å": {"Ga–S": 2.25, "Lu–S": 2.62}, "neighbours": {"Lu1, Lu2, Lu3, Lu4 and Lu5": "6 S at 2.62 to 2.76 Å [LuS₆ octahedron, angles 83 to 102°]", "Ga": "4 S at 2.25 to 2.32 Å [GaS₄ tetrahedron, angles 96 to 114°]", "S1, S2, S3, S5, S8 and S9": "4 Lu at 2.63 to 2.75 Å", "S4": "1 Ga at 2.25 Å and 2 Lu at 2.62 Å", "S6": "2 Ga at 2.30 and 2.31 Å (84° apart) and 1 Lu at 2.74 Å", "S7": "1 Ga at 2.32 Å and 3 Lu (1 at 2.70, 1 at 2.71 and 1 at 2.76 Å)"}, "shortest_distances_of_other_pairs_Å": {"Ga–Ga": 3.08, "Lu–Lu": 3.8}, "lowest_mixture_of_other_formulas": [{"formula": "Lu2S3", "space_group": "Fddd", "share_of_atoms": 0.833, "formation_energy_eV_per_atom": -2.325, "structure_is_by_analogy": true}, {"formula": "Ga2S3", "space_group": "Cc", "share_of_atoms": 0.167, "formation_energy_eV_per_atom": -0.813, "structure_is_from": "the Materials Project"}], "energy_above_that_mixture_meV_per_atom": -1}, "measured": ["Measured at an unlisted temperature: a = 7.735 Å, b = 10.033 Å, c = 10.120 Å, α = 106.30°, β = 100.18° and γ = 101.95° (Lin et al., Dalton Transactions, 2017; COD 7044167). The relaxed volume is 0.5% larger. In the measured cell, the relaxed fractional coordinates put every atom within 0.05 Å of its measured place.", "Measured: volume 23.80 Å³/atom (293 K, diffraction)."], "notes_on_the_results": {"notes": ["Through its 6 S, each Lu shares edges with 6 to 8 Lu, and corners with 1 to 4 Lu (Lu–S–Lu 167 to 175°) and 1 to 3 Ga. Through its 4 S, Ga shares an edge with 1 Ga, and corners with 7 Lu.", "The relaxed crystal is itself among the listed phases, and the Materials Project or the COD lists a sample in its space group.", "No moments survive from a start with parallel spins.", "The band gap is indirect, from Γ to the zone-boundary point k = (0, 0.5, −0.5). The least direct gap lies at Γ. Here k is in the reciprocal axes of the conventional cell."]}, "run_times": {"relaxation_and_ground_state": ["The learned potential PET-MAD, first guess at the structure, which DFT may not use (30 atoms): 12 s on 4 vCPUs (Intel Xeon).", "r²SCAN single point (30 atoms, 12 k-points, spin-polarised): 67 s on 4 vCPUs (Intel Xeon 6975P-C).", "r²SCAN single point (30 atoms, 60 k-points): 20 s on 16 vCPUs (AMD EPYC).", "r²SCAN relaxation (30 atoms, 12 k-points, 6 steps): 81 s on 4 vCPUs (Intel Xeon Platinum 8488C).", "r²SCAN single point with band energies (30 atoms, 12 k-points, bands at 64 k-points): 44 s on 16 vCPUs (Intel Xeon).", "r²SCAN single point with band energies (30 atoms, 12 k-points, bands at 22 k-points): 54 s on 4 vCPUs (Intel Xeon 6975P-C).", "Together these used 31 vCPU-minutes."]}}